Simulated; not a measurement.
{"formula": "Na4Al3Ge3O12Cl", "space_group": "P-43n", "property": "elastic stiffness", "method": {"name": "r²SCAN, from the stresses under strains of about 1% with the atoms relaxed, at 0 K", "program": "dft", "known_error": "In our tests of r²SCAN on semiconductors and insulators without moments, the bulk modulus was typically 6% from the measured one (167 crystals), and the shear modulus 4%, mostly too high (57)."}, "notes": ["The constants are the independent ones, in Voigt's notation.", "The first three moduli are a polycrystal's, as Hill's means of Reuss's and Voigt's bounds, and they give the sound speeds and the Debye temperature. The hydrostatic bulk modulus is a single crystal's, in the limit of zero pressure. The minimum conductivity is Cahill's estimate of what vibrations alone would carry in the same solid fully disordered, at high temperature, and isn't the crystal's.", "An elastically stable crystal can still have unstable vibrations.", "The remaining notes are on the crystal's structure and ground state.", "The gap in r²SCAN is typically 20 to 30% too narrow, by our tests."], "values": {"bulk_modulus_GPa": 56.3, "shear_modulus_GPa": 25.2, "young_modulus_GPa": 65.7, "poisson_ratio": 0.31, "elastically_stable": true, "elastic_constants_GPa": {"C11": 80.6, "C12": 44.1, "C44": 31.2}, "density_g_per_cm3": 2.79, "hydrostatic_bulk_modulus_GPa": 56.3, "bulk_modulus_bounds_GPa": [56.3, 56.3], "shear_modulus_bounds_GPa": [24.3, 26.0], "universal_anisotropy_index": 0.36, "bulk_over_shear_modulus": 2.24, "young_moduli_along_x_y_z_GPa": [49.4, 49.4, 49.4], "linear_compressibilities_along_x_y_z_per_TPa": [5.92, 5.92, 5.92], "longitudinal_sound_speed_km_per_s": 5.68, "transverse_sound_speed_km_per_s": 3.0, "mean_sound_speed_km_per_s": 3.36, "debye_temperature_K": 397, "minimum_lattice_thermal_conductivity_W_per_m_K": 1.0}, "structure": {"cell": {"a": 9.031}, "sites": [["Na", "8e", 0.1729, 0.1729, 0.1729], ["Al", "6c", 0.25, 0.5, 0], ["Ge", "6d", 0.25, 0, 0.5], ["O", "24i", 0.0746, 0.3572, 0.6434], ["Cl", "2a", 0, 0, 0]], "relaxed_in": "r²SCAN", "starting_structure": "a measured one from the Crystallography Open Database"}, "ground_state": {"method": "r²SCAN", "program": "dft", "energy_above_hull_meV_per_atom": 0, "magnetic_order": "none"}, "run_times": {"this_property": ["r²SCAN relaxation in a fixed cell for the elastic constants, 3 runs (46 atoms, 32 k-points): from 16 s (2 steps) to 54 s (5 steps) on 16 vCPUs (AMD EPYC), summing to 1.8 min."]}}